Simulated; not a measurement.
{"formula": "Ca2BiFeO6", "space_group": "C2/m", "property": "magnetic ordering temperature, exchange couplings and magnons", "method": {"name": "r²SCAN linear response, with a classical Monte Carlo", "program": "The DFT code and UppASD 6.0.2", "known_error": "On insulators it came within a fifth of the measured ordering temperature for 10 of 16 in our first test, but within a quarter for only 3 of 11 in a second, where it gave 0.5 to 5 times the measured one."}, "notes": ["These values belong to the calculated collinear order, which may well not be the real one, and another order would have others.", "The spins are turned slightly, with all the electrons free to relax, and the energy is mapped on E = −Σ J e·e over pairs of unit vectors, so a positive J favours parallel spins.", "The response is on a k-mesh of 108 points, with 212 empty bands and a smearing of 0.05 eV.", "The response leaves out the U with which the crystal was relaxed.", "The model leaves out anisotropy, which can hold a collinear order against a small gain.", "The Curie–Weiss temperature is much rougher than an ordering temperature, and can have the wrong sign where couplings compete.", "A coupling's neighbours are the number of such pairs that an atom of its first site has, on average.", "With the same couplings, quantum spins S would have mean-field and Curie–Weiss temperatures (S + 1)/S times as large as these classical ones.", "For Cr, Mn, Fe and Ni, r²SCAN's couplings are about 1.1 to 1.7 times too strong (judging by Alaei et al., arXiv:2504.15764). Classical spins order too low, which partly hides that in the temperature.", "The values leave out spin–orbit coupling.", "The remaining notes are on the crystal's structure and ground state.", "In our tests on oxides, the gap in r²SCAN with a U missed measured ones by 0.5 eV on average, and was about as often too wide as too narrow.", "r²SCAN+U can choose the wrong magnetic order, or give one to a crystal that really has none."], "caution": "Some of these results are doubtful; see the notes after them.", "values": {"neel_temperature_K": null, "mean_field_temperature_K": null, "curie_weiss_temperature_K": -366, "model_keeps_the_order": false, "magnon_bandwidth_meV": null, "mean_spins_with_what_they_induce_μB": {"Fe": 4.84}, "chief_couplings": [{"pair": "Fe–Fe", "distance_Å": 5.58, "neighbours": 4, "spins": "half opposed", "J_meV": -9.7}, {"pair": "Fe–Fe", "distance_Å": 5.62, "neighbours": 2, "spins": "opposed", "J_meV": -12.6}, {"pair": "Fe–Fe", "distance_Å": 5.62, "neighbours": 2, "spins": "opposed", "J_meV": -6.5}, {"pair": "Fe–Fe", "distance_Å": 5.64, "neighbours": 4, "spins": "half opposed", "J_meV": -8.4}, {"pair": "Fe–Fe", "distance_Å": 7.94, "neighbours": 6, "spins": "parallel", "J_meV": 2.6}]}, "structure": {"cell": {"a": 9.647, "b": 5.623, "c": 5.609, "beta": 124.72}, "sites": [["Ca", "4i", 0.2482, 0, 0.7254], ["Bi", "2a", 0, 0, 0], ["Fe", "2d", 0, 0.5, 0.5], ["O", "4i", 0.255, 0, 0.1455], ["O", "8j", 0.0616, 0.255, 0.3178]], "relaxed_in": "r²SCAN+U (U = 2.5 eV on Fe)", "starting_structure": "a calculated one from the Alexandria database"}, "ground_state": {"method": "r²SCAN+U", "program": "dft", "energy_above_hull_meV_per_atom": 19, "magnetic_order": "antiferromagnetic"}, "notes_on_the_results": {"notes": ["In this calculation it is an insulator.", "All of one atom's couplings add up to: Fe +45.3 meV. In such a sum each counts as positive where it favours this order. The model fades them out between 7 and 14 Å, and each sum is of the faded ones, though the chief couplings are given whole. Pairs that the crystal's symmetry relates have different couplings in this order, which no Heisenberg model on a rigid lattice would give. The couplings are therefore averaged, and then add up to: Fe +53.3 meV. In the model, parallel spins lie 74 meV per spin above this order, with the structure held.", "In the model this order is stable against every small turn, so no spiral, canting or other order lies lower. That is for the averaged couplings. With those that were calculated, a small turn lowers this order's energy markedly, so a canted state or another order may lie lower.", "In a classical Monte Carlo (UppASD) it orders at 117 K, against 206 K in mean field. Couplings that oppose this order cancel 41% of those that favour it. The Monte Carlo's figure is sensitive to errors in that share.", "Magnons, by UppASD's linear spin-wave theory without anisotropy: their band is 35 meV wide, and long waves travel at 21 km/s in the fastest direction and 8.5 in the slowest.", "Since the couplings that were calculated leave this order far from stable, neither its ordering temperatures nor its magnons count as values."]}, "run_times": {"this_property": ["r²SCAN single point (20 atoms, 64 k-points, spin-polarised, light settings): 12 s on 16 vCPUs (AMD EPYC).", "r²SCAN single point with exchange couplings (20 atoms, 108 k-points, spin-polarised): 5.6 min on 16 vCPUs (AMD EPYC).", "UppASD, classical Heisenberg Monte Carlo temperature scan with the model's ground state and spin waves (2 spins and 86 couplings per cell, supercells of some thousands of spins): 21 s on 16 vCPUs (AMD EPYC).", "Together these used 98 vCPU-minutes."]}}